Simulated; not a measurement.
{"property": "capture of carriers at a defect's level", "host": "polar orthorhombic HfO₂", "formula": "HfO2", "space_group": "Pca2_1", "defect": "W on a site of Hf", "symbol": "W_Hf", "level": "(-4/-5)", "series": ["Capture at the levels of W_Hf in polar orthorhombic HfO₂", "Capture at the (-4/-5) level of W_Hf in polar orthorhombic HfO₂, alone and with a neighbouring defect", "Capture at the (-4/-5) level of defects on a site of Hf in polar orthorhombic HfO₂", "Capture at the (-4/-5) level of W on a cation's site, in several hosts"], "method": "Every value is calculated by DFT, and not measured, in our plane-wave PAW DFT code. Each is under its method's name: the screened hybrid HSE06; DD-r²SCAN, which is r²SCAN with a share of 1/ε∞ = 0.212 of unscreened exact exchange; the middle-range hybrid HISS; or plain r²SCAN, whose gap is too narrow. The cell has 144 sites, on r²SCAN's lattice, with one mean-value k-point and smooth cutoffs centred on 510 eV (HSE06 and HISS) and 540 eV (DD-r²SCAN and r²SCAN). Each charge's start came from a search of many sites, shapes and spins in r²SCAN and HSE06, on an earlier build. HSE06 relaxed those starts. To find two states that a downhill path joins, one charge's structure is then given the other charge and relaxed. Each method relaxed both states at those spins, and followed each along the line through the minima, with closed shells kept unpolarised. Lower electronic states were searched for at both minima's structures, and not at the other points. The points take a looser SCF tolerance than the default, which moved a test's energy by under 0.2 meV. Where the carrier leaves its orbital on the defect, the difference of the two curves is extended as a straight line. Levels have Kumagai and Oba's correction (Phys. Rev. B 89, 195205), and count from that method's own band edges. The ions beyond the cell are added, as a second vibration that a point charge displaces, to the relaxation energies, Huang–Rhys factors, light, barriers and cross-sections. Cross-sections follow Alkauskas, Yan and Van de Walle (Phys. Rev. B 90, 075202), on each method's anharmonic curves. All take HSE06's electron–phonon coupling with the bands within 26 meV of the edge, uncorrected for the cell's charge, and a point charge's Sommerfeld factor at HSE06's harmonic mean mass. That analysis is by our own code. There is no spin–orbit coupling, dispersion term, vibrational entropy or narrowing of the gap by vibrations.", "lab_check": {"result": "This kind missed most of the marks that were set before it was compared with measurements. Only its levels passed. The figures are HSE06's, mostly for Si, Ge and GaN, and no gate oxide or silicon nitride was checked.", "levels": "Passed in HSE06 and DD-r²SCAN, and missed in the other two. 55 of 57 were found, and missed by 0.13 eV on average (10% of the gap), and by up to 0.67. DD-r²SCAN's missed by 0.13, HISS's by 0.18 and r²SCAN's by 0.28. Differences within a host missed by 0.14 eV, which is 90% of their mean size, though those over 0.2 eV had the right sign in 93% of pairs. The only three in oxides (Ga₂O₃ and ZnO) were all about 0.4 eV too shallow (34 to 71% of their depth). HSE06's gaps of GaN and AlN are 8% too narrow, and the other hybrids' 5 to 16% too wide. Oxides' gaps may be further off.", "relaxation_energies": "Missed. 20 were too large by 0.17 eV on average (53% of the measured mean), as an offset and not a factor, and the other hybrids' were larger still. In GaN about 0.07 eV of that comes from how the measured ones are defined. Changes within a host were good to 28%, and those over 0.1 eV had the right sign in 96% of pairs. Ten phonon energies were 37% too low, largely as they leave out the ions beyond the cell.", "light": "Missed. All 16 energies were too low, by 0.45 eV on average (17%; DD-r²SCAN's missed by 12% and HISS's by 11%) and by up to 1.3 in ZnO, though changes over 0.2 eV within a host all had the right sign. Ten widths in GaN were within 11% on average, but their order was unreliable.", "cross_sections": "Missed badly. 30 of 44 got a value. The 16 that release under three times their relaxation energy were off by a median factor of 10, and by up to 10⁵. The other 14 were off by a median factor of about 6,000, and by up to 10¹⁰ or more, nearly all too low, as were all 7 at attractive centres.", "barriers": "Missed. The cross-sections' own had a value for only 11, which missed by 0.02 eV on average, or as much as their size. Of the 16 classical barriers on the curves, 8 were under 0.1 eV, and the rest were 0.12 to 2.3 eV. So a high barrier or a small cross-section here doesn't show that the real capture is slow."}, "known_error": "A random sample, of 69 levels of 25 defects, was repeated in HSE06 in a cell about twice as large, at one k-point. In gaps over 2 eV the levels moved by 0.3% of the gap on average, the relaxation energies by 1.5% of their mean and the barriers by 5% of theirs. In narrower gaps those were 1.3%, 7% and 27%, the last mostly in a few cases. Cross-sections typically moved under twofold, but at worst by over 10⁵ (in Ge). By the later, fuller set of those repeats, about one in nine distances between the minima, and one in seven Huang–Rhys factors, moved by 10% or more. Searching 26 crossings in all coordinates changed their barriers by about 20% of their mean, and lowered 5 by over 0.1 eV. In a small cell, VASP's HSE06 repeated 172 sums of the two relaxation energies to 0.3% of their mean in the wider gaps, and to 0.5% in the narrower. In one more it ended in another electronic state, and was 55% higher. A barrier that rests on an extended curve is rough. Searching 61 defects again, with three times the random moves, found a lower state at 7 of their 183 stable charges (4%).", "definitions": "Q is the mass-weighted distance along the straight line from the higher charge's minimum (x = 0) to the lower's (x = 1). A charge's relaxation energy is its energy at the other's structure above its own minimum. Its phonon energy is from the cell's curvature along Q about that minimum, and its Huang–Rhys factor counts the phonons in its relaxation. A barrier on the curves is the least classical energy at which the two states meet, with the carrier at its band's edge. Tunnelling or a crossing off the line can make a real activation energy far lower, and a repulsive centre's field adds to it. Marcus's is (released − λ)²/4λ, for the mean relaxation energy λ, where the two are within twofold. A capture is inverted if it releases more than the final charge's relaxation energy. Light's energies are vertical ones, between the level and that band's edge. They're given where they lie in the gap and both charges keep the carrier on the defect, and don't show that it glows. A width is at half height, for a Gaussian. It takes one vibration along the line for all those in the cell, and so is narrower than they would give wherever soft and stiff ones both take part. A cross-section is for direct capture by many phonons alone, into one final structure, and is the coefficient over √(3kT/m), with the density-of-states mass. It leaves out capture through excited or hydrogen-like states, other vibrations, Auger capture and light, so a real one can be far larger. The carrier is taken to be in its band, though many oxides trap holes by themselves. A host's atom between the sites, with an empty site beside it, has sometimes just swung aside by about 1 Å, with its bonds whole. A small v is a vacancy.", "notes_with_values_in_HSE06_unless_they_name_another_method": ["Some of these results are doubtful; see the notes after them."], "band_gap_eV": {"HSE06": 6.09, "DD-r²SCAN": 6.88, "HISS": 6.97, "r²SCAN": 4.94}, "level_above_valence_band_eV": {"HSE06": 5.86, "DD-r²SCAN": 6.23, "HISS": 6.55, "r²SCAN": 5.0}, "distance_between_the_minima_u½Å": {"HSE06": 2.99, "DD-r²SCAN": 3.14, "HISS": 3.17, "r²SCAN": 2.88}, "longest_move_of_an_atom_Å": {"HSE06": 0.17, "DD-r²SCAN": 0.17, "HISS": 0.18, "r²SCAN": 0.17}, "part_of_each_relaxation_energy_from_ions_beyond_the_cell_eV": 0.29, "states": [{"charge": -4, "net_spin_μB": 0, "structure_in_HSE06": "One W lies 0.73 Å from a 7-fold site of Hf, with 5 O at 2.02 to 2.38 Å and 1 Hf at 2.88 Å. Of the host's other atoms, these have drawn together: O–Hf from 3.42 to 2.66 Å.", "relaxation_energy_eV": {"HSE06": 0.99, "DD-r²SCAN": 1.05, "HISS": 1.08, "r²SCAN": 0.91}, "phonon_energy_meV": {"HSE06": 25, "DD-r²SCAN": 25, "HISS": 25, "r²SCAN": 24}, "Huang_Rhys_factor": {"HSE06": 32.0, "DD-r²SCAN": 34.0, "HISS": 35.0, "r²SCAN": 29.0}}, {"charge": -5, "net_spin_μB": 1, "structure_in_HSE06": "One W lies 0.86 Å from a 7-fold site of Hf, with 5 O at 2.09 to 2.43 Å and 2 Hf at 2.80 to 2.86 Å. Of the host's other atoms, these have drawn together: Hf–O from 3.25 to 2.72 Å and O–Hf from 3.42 to 2.48 Å.", "relaxation_is_a_rough_one_from_an_extended_curve_in": "r²SCAN", "relaxation_energy_eV": {"HSE06": 0.87, "DD-r²SCAN": 0.93, "HISS": 0.96, "r²SCAN": 0.77}, "phonon_energy_meV": {"HSE06": 25, "DD-r²SCAN": 24, "HISS": 25, "r²SCAN": 24}, "Huang_Rhys_factor": {"HSE06": 27.0, "DD-r²SCAN": 30.0, "HISS": 31.0, "r²SCAN": 24.0}}], "electron_capture": {"reaction": "W_Hf(-4) + e⁻ → W_Hf(-5)", "centre": "repulsive", "energy_released_eV": {"HSE06": 0.23, "DD-r²SCAN": 0.64, "HISS": 0.42, "r²SCAN": -0.06}, "barrier_on_the_curves_eV": {"DD-r²SCAN": 0.03, "HISS": 0.08}, "Marcus's_barrier_eV": {"HSE06": 0.13, "DD-r²SCAN": 0.03, "HISS": 0.09, "r²SCAN": 0.24}, "absorbed_light_that_frees_the_carrier_eV": {"HSE06": 1.22, "DD-r²SCAN": 1.7, "HISS": 1.5, "r²SCAN": 0.85}, "doubts_on_the_cross_section": "A point charge overstates the repulsion of so heavy or weakly screened a carrier.", "direct_multiphonon_cross_section_at_300_K_cm²": {"HSE06": 1.3e-23, "DD-r²SCAN": 9.2e-22, "HISS": 9.2e-23, "r²SCAN": "under 1e-24"}, "its_range_among_the_hybrids_in_decades": 1.8, "in_HSE06": {"coupling_eV_per_u½Å": 0.016, "coupling_taken_at": "W_Hf(-5)", "Sommerfeld_factor_at_300_K": 3.1e-07, "coefficient_at_300_K_cm³_per_s": 1.1e-16, "cross_section_cm²": {"150 K": "under 1e-24", "450 K": 3.2e-22}, "its_activation_energy_near_300_K_eV": 0.22}}, "hole_capture": {"reaction": "W_Hf(-5) + h⁺ → W_Hf(-4)", "centre": "attractive", "energy_released_eV": {"HSE06": 5.86, "DD-r²SCAN": 6.23, "HISS": 6.55, "r²SCAN": 5.0}, "barrier_rests_on_an_extended_curve_in": "HSE06, DD-r²SCAN, HISS and r²SCAN", "barrier_on_the_curves_eV": {"HSE06": "over 2.5", "DD-r²SCAN": "over 2.5", "HISS": "over 2.5", "r²SCAN": "over 2.5"}, "Marcus's_barrier_eV": {"HSE06": "over 2.5", "DD-r²SCAN": "over 2.5", "HISS": "over 2.5", "r²SCAN": "over 2.5"}, "emitted_light_eV": {"HSE06": 4.87, "DD-r²SCAN": 5.18, "HISS": 5.47, "r²SCAN": 4.09}, "its_width_at_0_K_eV": {"HSE06": 0.49, "DD-r²SCAN": 0.5, "HISS": 0.5, "r²SCAN": 0.48}, "doubts_on_the_cross_section": "In HSE06 the capture releases over three times its relaxation energy, where one vibration gives far too little, and other routes usually take over. An attractive centre often captures much faster through its hydrogen-like states.", "direct_multiphonon_cross_section_at_300_K_cm²": {"HSE06": "under 1e-24", "DD-r²SCAN": "under 1e-24", "HISS": "under 1e-24", "r²SCAN": "under 1e-24"}, "in_HSE06": {"coupling_eV_per_u½Å": 0.029, "coupling_taken_at": "W_Hf(-4)", "Sommerfeld_factor_at_300_K": 51.0}}, "agreement_between_methods": {"the_level_lies": {"in the gap's upper half": "HSE06, DD-r²SCAN and HISS", "outside the gap": "r²SCAN"}, "the_lower_barrier_on_the_curves_is": {"the electron's": "HSE06, DD-r²SCAN, HISS and r²SCAN"}, "the_electron's_capture_is": {"not inverted": "HSE06, DD-r²SCAN, HISS and r²SCAN"}, "the_hole's_capture_is": {"inverted": "HSE06, DD-r²SCAN, HISS and r²SCAN"}, "range_of_λ_among_the_hybrids_as_percent_of_its_mean": 9}, "atoms_in_HSE06": {"orbital_that_takes_the_carrier": "By Löwdin's projections at x = 0.5 and one k-point, which can make like atoms differ, it has 64% on W1 (mostly d) and 6% on Hf3 (mostly d), and 2% on the half of the atoms that is furthest from the defect.", "bonds_and_near_distances_that_change_most_Å_from_-4_to_-5": ["Hf5–O1 2.912 → 2.722", "O2–Hf6 2.663 → 2.476", "Hf2–W1 3.031 → 2.855", "Hf4–O2 3.032 → 2.906", "O4–W1 2.242 → 2.354", "Hf1–O7 2.583 → 2.679"], "columns": "atom | place at x = 0, in Å from the defect's middle | move to x = 1, in Å | moments at x = 0 and 1, in μB | Bader charges likewise", "nearest_atoms": ["W1 | 0.00 0.00 0.00 | -0.05 0.12 0.08 | 0.00 0.76 | 0.97 0.63", "O1 | -1.08 0.88 -1.46 | -0.09 -0.06 -0.08 | 0.00 0.04 | -1.34 -1.35", "O2 | 0.07 0.15 2.04 | -0.07 -0.10 0.12 | 0.00 0.03 | -1.35 -1.36", "O3 | 1.36 0.56 -1.49 | 0.00 -0.07 0.03 | 0.00 0.02 | -1.34 -1.35", "O4 | 0.91 -1.89 0.81 | 0.01 -0.01 -0.02 | 0.00 0.01 | -1.38 -1.38", "O5 | -1.72 -1.42 0.83 | -0.05 -0.01 0.00 | 0.00 0.01 | -1.38 -1.38", "O6 | 0.92 -2.02 -1.81 | 0.07 -0.10 -0.06 | 0.00 0.01 | -1.38 -1.37", "Hf1 | 2.17 1.89 -0.21 | -0.04 -0.02 0.03 | 0.00 0.01 | 2.48 2.39", "Hf2 | -0.55 2.08 2.13 | 0.01 -0.03 -0.01 | 0.00 0.00 | 2.55 2.49", "Hf3 | -2.46 1.85 -0.26 | 0.02 0.01 0.01 | 0.00 0.03 | 2.52 2.42", "Hf4 | -0.60 -2.80 2.05 | 0.01 0.02 -0.02 | 0.00 0.00 | 2.76 2.76", "Hf5 | -3.17 -0.51 -2.94 | 0.03 0.03 0.04 | 0.00 0.01 | 2.77 2.76", "Hf6 | -0.18 -0.54 4.60 | 0.00 0.00 -0.04 | 0.00 0.01 | 2.77 2.76", "O7 | 3.47 3.55 -1.70 | 0.03 0.03 -0.01 | 0.00 0.00 | -1.40 -1.40"]}, "curves_in_HSE06": {"columns": "x | Q in u½Å | the cell's energy in eV above its own minimum, of W_Hf(-4) | of W_Hf(-5). Brackets mark a point that the curve leaves out, as one charge's electrons are changing their state there or before it, and a dash one that wasn't obtained.", "points": ["-2.14 | -6.40 | 2.580 | –", "-1.53 | -4.58 | 1.382 | –", "-0.98 | -2.92 | 0.586 | –", "-0.46 | -1.37 | 0.133 | (0.902)", "0.00 | 0.00 | 0.000 | 0.581", "0.25 | 0.75 | 0.042 | 0.339", "0.50 | 1.50 | 0.169 | 0.156", "0.75 | 2.24 | 0.385 | 0.040", "1.00 | 2.99 | 0.694 | 0.000", "1.47 | 4.40 | 1.539 | 0.154", "1.92 | 5.75 | 2.682 | 0.618", "2.36 | 7.07 | 4.139 | 1.417", "2.81 | 8.41 | (5.959) | 2.617"]}, "host_crystal": {"primitive_cell_Å": ["0.0000 5.0301 0.0000", "0.0000 0.0000 5.0588", "5.2461 0.0000 0.0000"], "supercell_matrix": [[-2, 1, -1], [1, -2, -1], [-1, -2, 1]], "nearest_image_Å": 12.4, "means_over_directions_in_r²SCAN": {"optical_permittivity": 4.71, "static_permittivity": 21.6, "mean_longitudinal_optical_phonon_meV": 81}, "masses_of_one_band_and_valley_in_HSE06": {"electron": {"density_of_states": 1.9, "harmonic_mean": 1.8}, "hole": {"density_of_states": 3.5, "harmonic_mean": 1.9}}}, "notes_on_the_results": {"notes_with_values_in_HSE06_unless_they_name_another_method": ["W_Hf(-5) is never the lowest charge (a negative U), by at least 0.04 eV: -4 and -6 are equal at 5.82 eV from the valence band's edge.", "In HSE06, DD-r²SCAN, HISS and r²SCAN the charge correction of W_Hf(-5) is large or fits poorly, so the level is less sure.", "In r²SCAN the level lies outside the gap, so one of the two charges would give up its carrier to a band.", "With no defect, this host traps electrons in HSE06, and this level is little deeper than that, if at all. "]}, "run_times": ["HSE06 relaxation and search for lower electronic states in our DFT code, 3 runs (144 atoms): 37 to 43 s each on one H100.", "HSE06 in our DFT code: both charges' relaxations, the points of both curves, and the searches for lower electronic states (144 atoms): 320 s on one H100.", "HSE06 relaxation of the perfect supercell, and band edges in the primitive cell, in our DFT code (144 atoms): 20 s on one H200.", "HSE06 electron–phonon couplings with the band edges in our DFT code (144 atoms): 210 s on one H100.", "DD-r²SCAN in our DFT code: both charges' relaxations, the points of both curves, and the searches for lower electronic states (144 atoms): 422 s on one H100.", "DD-r²SCAN relaxation of the perfect supercell, and band edges in the primitive cell, in our DFT code (144 atoms): 23 s on one H200.", "HISS in our DFT code: both charges' relaxations, the points of both curves, and the searches for lower electronic states (144 atoms): 475 s on one H100.", "HISS relaxation of the perfect supercell, and band edges in the primitive cell, in our DFT code (144 atoms): 46 s on one H200.", "r²SCAN in our DFT code: both charges' relaxations, the points of both curves, and the searches for lower electronic states (144 atoms): 1,437 s on 32 vCPUs (AMD EPYC 9755).", "r²SCAN relaxation of the perfect supercell, and band edges in the primitive cell, in our DFT code (144 atoms): 34 s on 32 vCPUs (AMD EPYC)."]}